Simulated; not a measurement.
{"formula": "ScCoPt2", "space_group": "P4/mmm", "property": "Bader charges", "method": {"name": "r²SCAN, with Bader's analysis of the density", "program": "our DFT code", "known_error": "In our tests on over 100 crystals, our DFT code's and VASP's mean charges of an element differed by 0.01 e in the median, and by about 0.3 e at most, in perchlorates, where our DFT code's match a calculation with all the electrons."}, "notes": ["A Bader charge is not an oxidation state: in a salt it's usually smaller, and in an alloy it also counts how the atoms share the space.", "Our own script averages the atoms' charges, and gives any maximum of the density on a bond between two like atoms of a non-metal or metalloid to those atoms.", "Electrons between the atoms, as in an electride, count as an atom's unless the density has a maximum there.", "The values leave out spin–orbit coupling.", "The remaining notes are on the crystal's structure and ground state.", "r²SCAN puts the magnetic metals Cr, Fe and Co too low in energy beside many of their compounds, so one that has been made can seem unstable, most of all where that element is among its competing phases.", "r²SCAN can give a metal moments that are too large, or that the real one lacks, and can choose the wrong order."], "caution": "The crystal's structure or ground state is in some doubt; see the notes after the results.", "structure": {"cell": {"a": 3.991, "c": 3.788}, "sites": [["Sc", "1a", 0, 0, 0], ["Co", "1c", 0.5, 0.5, 0], ["Pt", "2e", 0, 0.5, 0.5]], "relaxed_in": "r²SCAN", "starting_structure": "a calculated one from the Alexandria database"}, "values": {"mean_charges_e": {"Sc": 1.66, "Co": 0.27, "Pt": -0.97}, "mean_basin_volumes_Å3": {"Sc": 9.2, "Co": 11.9, "Pt": 19.6}}, "ground_state": {"method": "r²SCAN", "program": "our DFT code", "energy_above_hull_meV_per_atom": 62, "magnetic_order": "antiferromagnetic"}, "notes_on_the_results": {"notes": ["The remaining notes are on the crystal's structure and ground state.", "In its magnetic order, a distortion strains the crystal by up to 2.0%, which is averaged out in the structure that is given."]}, "run_times": {"this_property": ["Our DFT code, r²SCAN single point with Bader charges (8 atoms, 1,728 k-points, spin-polarised): 60 s on 16 vCPUs (Intel Xeon)."]}}